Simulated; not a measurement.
{"formula": "Hf3CuZn3", "space_group": "Imm2", "property": "plasma frequency and Fermi velocity", "method": {"name": "r²SCAN", "program": "The DFT code and BoltzTraP2 26.3.1", "known_error": "In our tests on 28 metals, its plasma frequencies missed the measured ones by 13% in the median and were mostly too high, most of all in the magnets Fe and FeSn, at 1.7 and 2.6 times the measured."}, "notes": ["BoltzTraP2 interpolated the bands from 335 irreducible k-points. The sums over the Fermi surface are at 300 K, without spin–orbit coupling. The plasma frequency is Drude's, unscreened. All electrons are taken to have one mean free path λ, which isn't calculated. Correlations that make electrons heavier are left out.", "These are the figures of the magnetic order that is given, and can change much with that order."], "caution": "The crystal's structure or ground state is in some doubt; see the notes after the results.", "values": {"plasma_frequency_eV": 3.78, "rms_fermi_velocity_1e5_m_per_s": 3.51, "resistivity_times_mean_free_path_1e-16_ohm_m2": 12.7, "lowest_plasma_frequency_eV": 2.62, "highest_plasma_frequency_eV": 4.66, "resistivity_times_mean_free_path_along_best_axis_1e-16_ohm_m2": 8.62, "resistivity_times_mean_free_path_along_worst_axis_1e-16_ohm_m2": 26.3, "spin_polarisation_of_current_percent": -1}, "structure": {"cell": {"a": 3.215, "b": 4.141, "c": 18.057}, "sites": [["Hf", "2a", 0, 0, 0], ["Hf", "2a", 0, 0, 0.3995], ["Hf", "2b", 0, 0.5, 0.1938], ["Cu", "2b", 0, 0.5, 0.6306], ["Zn", "2a", 0, 0, 0.5574], ["Zn", "2a", 0, 0, 0.8384], ["Zn", "2b", 0, 0.5, 0.7639]], "relaxed_in": "r²SCAN", "starting_structure": "a calculated one from the Alexandria database"}, "ground_state": {"method": "r²SCAN", "program": "dft", "energy_above_hull_meV_per_atom": 55, "magnetic_order": "ferromagnetic", "kind_of_order_is_decided_in_this_method": false}, "notes_on_the_results": {"notes": ["The plasma frequency is 4.66 eV along a, 3.78 along b and 2.62 along c, with a root mean square of 3.78.", "The resistivity times λ is 8.62 × 10⁻¹⁶ Ω m² along a, 12.1 along b and 26.3 along c, with a harmonic mean of 12.7.", "The mean plasma frequency is 2.66 eV for the majority spin and 2.69 eV for the minority spin, which add in squares. In these sums the two spins have 0.37 and 0.40 states per eV and atom, with root-mean-square velocities of 3.56 and 3.46 × 10⁵ m/s. With one relaxation time, the current's spin polarisation is 1%, in favour of the minority spin.", "The remaining notes are on the crystal's structure and ground state.", "The magnetic order is undecided, since a rougher run with opposed spins, which are slight within the atomic spheres, ended near or below parallel spins and wasn't followed up. DFT often gives a metal weak moments that the real one lacks, so this one's may not be real."]}, "run_times": {"this_property": ["r²SCAN single point with band energies, 3 runs (7 atoms, 720 k-points, spin-polarised): from 29 s (bands at 335 k-points) to 54 s (bands at 320 k-points) on 16 vCPUs (AMD EPYC), summing to 2.0 min.", "BoltzTraP2, band interpolation and Boltzmann transport, 2 runs (7 atoms, 12 bands): 8 s (120 irreducible k-points) and 9 s (335 irreducible k-points) on 4 vCPUs (AMD EPYC).", "Together these used 33 vCPU-minutes."]}}